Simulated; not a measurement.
{"material": "amorphous Mg₀.₈Ba₀.₂O₁ on Ge", "family": "amorphous insulators on silicon, germanium and other cubic channels", "design": {"channel": "Ge", "host": "Mg", "guest": "Ba", "share": 0.2, "nitrogen": 0}, "what": "one cell of amorphous Mg₀.₈Ba₀.₂O₁", "formula": "Ba12Mg48O60", "method": "Quenched from the melt with the learned potential PET-MAD, which also gave the vibrations, and relaxed with its cell in r²SCAN (our DFT code). The gap with vibrations is from one snapshot, so its difference from the gap at rest is noisy. A gap is at Γ. It passes over one filled level for every 20 anions, and up to as many empty ones that are spread over fewer than ten atoms. The optical permittivity is from r²SCAN in VASP.", "check_against_measurements": {"summary": "This method failed its check, against internal photoemission from one group on 12 channels and photoemission from seven groups on silicon. Between channels, a change in the insulator's conduction edge over the channel's valence edge was 0.68 eV off (root mean square), where 0.5 was allowed and predicting no change gives 0.70. A change of insulator was 0.69 eV off for electrons, against 0.64, and 0.87 for holes, against 0.92. Without silica, both were about twice as far off as predicting no change. Against internal photoemission, the conduction edges of insulators other than silica lay 0.5 eV too low on silicon, on average, and 0.5 eV too high on germanium. Barriers for holes were 0.7 eV too high on average, and Al₂O₃'s and HfO₂'s on silicon 0.9 to 2.3 eV too high. Nine of the alloy channels weren't compared, SiGe among them. The channel's gap, which the barrier for electrons subtracts, is unchecked, as are the density, the permittivity and the bonds.", "properties": {}}, "caveats": ["By our own rule, a cell is partly crystallised if its cations' strongest Bragg peak is over half a perfect crystal's. Glassy ones have 0.15 to 0.4 of it, and some lie between.", "The hybrid's gaps of these glasses can miss those of real films by about 2 eV either way. Silica's is 9.9 eV against a measured 8.9 (Afanas'ev and Stesmans, 2000)."], "quench_ps": 13.8, "partly_crystallised": false, "density_g_cm3": 3.636, "optical_permittivity_zz": 3.041, "gap_ev": {"r2scan": 3.364, "hse06": 4.288, "dielectric_dependent_pbe0": 5.724, "dielectric_dependent_pbe0_with_vibrations": 5.462}, "cations": {"Ba": {"anions_around": 5.667, "median_bond_angstrom": 2.742}, "Mg": {"anions_around": 4.292, "median_bond_angstrom": 2.005}}, "largest_force_left_ev_angstrom": 0.034, "structure_from_learned_potential": {"lattice_angstrom": [[12.005, 0.0, 0.0], [0.0, 12.005, 0.0], [0.0, 0.0, 12.005]], "sites_fractional": [["Ba", 0.869, 0.9341, 0.1034], ["O", 0.3877, 0.6212, 0.1995], ["Ba", 0.4457, 0.5062, 0.9468], ["O", 0.6933, 0.2606, 0.6678], ["O", 0.4427, 0.2608, 0.5245], ["O", 0.6309, 0.7448, 0.5431], ["O", 0.1839, 0.1229, 0.7904], ["Mg", 0.6601, 0.3593, 0.8012], ["Mg", 0.305, 0.0602, 0.9028], ["Ba", 0.0066, 0.6468, 0.1583], ["O", 0.7644, 0.64, 0.0901], ["Mg", 0.0324, 0.5685, 0.6634], ["O", 0.6452, 0.8503, 0.1305], ["O", 0.1766, 0.591, 0.0455], ["Mg", 0.861, 0.1708, 0.2305], ["O", 0.1474, 0.3816, 0.9094], ["O", 0.6005, 0.6594, 0.2898], ["O", 0.256, 0.9465, 0.3727], ["O", 0.9347, 0.1784, 0.6013], ["O", 0.427, 0.548, 0.4209], ["O", 0.6377, 0.7703, 0.8348], ["Mg", 0.0488, 0.8347, 0.5762], ["O", 0.1225, 0.4518, 0.2231], ["O", 0.9925, 0.0293, 0.9528], ["O", 0.7169, 0.094, 0.2189], ["Ba", 0.0047, 0.8175, 0.8283], ["Mg", 0.6611, 0.1043, 0.7104], ["O", 0.5685, 0.9717, 0.3914], ["Ba", 0.3546, 0.5172, 0.6339], ["Mg", 0.8823, 0.0234, 0.6203], ["Mg", 0.1439, 0.8454, 0.308], ["Mg", 0.6764, 0.7519, 0.9983], ["Mg", 0.992, 0.4072, 0.8388], ["Mg", 0.6835, 0.1554, 0.0654], ["Mg", 0.1689, 0.5471, 0.8938], ["O", 0.5182, 0.4208, 0.7552], ["Mg", 0.529, 0.6861, 0.4381], ["Mg", 0.5796, 0.7858, 0.6853], ["Mg", 0.1118, 0.3695, 0.5761], ["O", 0.0299, 0.9729, 0.671], ["Mg", 0.077, 0.4002, 0.0728], ["Mg", 0.5314, 0.2913, 0.6529], ["Mg", 0.6533, 0.9113, 0.5174], ["O", 0.945, 0.5596, 0.3499], ["Mg", 0.5055, 0.7489, 0.1693], ["O", 0.4009, 0.7843, 0.4316], ["O", 0.6537, 0.2786, 0.9453], ["O", 0.0969, 0.8787, 0.1472], ["Mg", 0.3279, 0.6636, 0.3508], ["O", 0.9875, 0.4081, 0.6705], ["Ba", 0.8254, 0.6923, 0.4821], ["O", 0.4351, 0.9084, 0.1774], ["O", 0.8028, 0.8416, 0.2945], ["Mg", 0.3416, 0.1772, 0.6254], ["Ba", 0.1574, 0.1181, 0.2745], ["Mg", 0.7249, 0.9113, 0.836], ["Mg", 0.0802, 0.6326, 0.4182], ["Mg", 0.1298, 0.9748, 0.0158], ["Mg", 0.2585, 0.518, 0.163], ["Mg", 0.3027, 0.8838, 0.5254], ["O", 0.8031, 0.0341, 0.7591], ["O", 0.0269, 0.5796, 0.8281], ["Mg", 0.8216, 0.3196, 0.953], ["Mg", 0.2577, 0.257, 0.0436], ["Ba", 0.8237, 0.6013, 0.8771], ["O", 0.9537, 0.0763, 0.3313], ["O", 0.2553, 0.0679, 0.0604], ["Mg", 0.2313, 0.2796, 0.811], ["O", 0.8501, 0.1909, 0.0596], ["O", 0.212, 0.895, 0.874], ["O", 0.882, 0.3034, 0.3217], ["O", 0.8123, 0.9344, 0.5118], ["O", 0.0967, 0.2955, 0.4302], ["O", 0.6983, 0.0244, 0.9617], ["O", 0.9246, 0.4307, 0.0191], ["O", 0.35, 0.2277, 0.9128], ["O", 0.4541, 0.9717, 0.9038], ["O", 0.8269, 0.8194, 0.9344], ["Mg", 0.5573, 0.9698, 0.0396], ["Mg", 0.4663, 0.2837, 0.1575], ["O", 0.6103, 0.9506, 0.6716], ["Mg", 0.7245, 0.7287, 0.2167], ["Mg", 0.9565, 0.2064, 0.4416], ["Mg", 0.0079, 0.1877, 0.9936], ["O", 0.2955, 0.6165, 0.8218], ["O", 0.1799, 0.6859, 0.3008], ["Mg", 0.4185, 0.9207, 0.3411], ["Mg", 0.9071, 0.9286, 0.3832], ["O", 0.9381, 0.2314, 0.8472], ["O", 0.5002, 0.7176, 0.0085], ["O", 0.0238, 0.8132, 0.4176], ["O", 0.4273, 0.8094, 0.7284], ["O", 0.5691, 0.3802, 0.2388], ["Mg", 0.8588, 0.301, 0.6868], ["O", 0.5165, 0.1379, 0.0745], ["Mg", 0.0272, 0.1324, 0.7399], ["Mg", 0.4583, 0.9842, 0.7249], ["Ba", 0.7728, 0.447, 0.2009], ["Mg", 0.5037, 0.5247, 0.2743], ["O", 0.1984, 0.8201, 0.634], ["O", 0.329, 0.0153, 0.6262], ["Mg", 0.8434, 0.0927, 0.9012], ["O", 0.3453, 0.3839, 0.1116], ["Mg", 0.3889, 0.0637, 0.1507], ["O", 0.9604, 0.7113, 0.6366], ["Mg", 0.1915, 0.9761, 0.7118], ["Ba", 0.3078, 0.35, 0.3843], ["Mg", 0.0144, 0.4069, 0.3344], ["Ba", 0.2791, 0.7761, 0.0632], ["O", 0.1417, 0.5352, 0.5383], ["O", 0.8087, 0.4093, 0.8142], ["O", 0.1066, 0.2425, 0.1011], ["O", 0.3833, 0.1837, 0.2626], ["O", 0.5006, 0.1516, 0.7411], ["Ba", 0.5863, 0.1904, 0.3818], ["Mg", 0.2777, 0.7671, 0.7632], ["O", 0.249, 0.3171, 0.6531], ["Mg", 0.5068, 0.1847, 0.9079], ["Mg", 0.4834, 0.809, 0.8787], ["Mg", 0.6703, 0.9468, 0.2683]]}, "structure_after_r2scan": {"lattice_angstrom": [[12.331, 0.134, -0.228], [0.134, 11.614, 0.082], [-0.228, 0.082, 12.044]], "sites_fractional": [["Ba", 0.8709, 0.9343, 0.1053], ["O", 0.3841, 0.6191, 0.2008], ["Ba", 0.4452, 0.4937, 0.9503], ["O", 0.6899, 0.2647, 0.6685], ["O", 0.4478, 0.2551, 0.5215], ["O", 0.6367, 0.7354, 0.5468], ["O", 0.1718, 0.1276, 0.7907], ["Mg", 0.6573, 0.3742, 0.7955], ["Mg", 0.3044, 0.0527, 0.8981], ["Ba", 0.0075, 0.651, 0.1679], ["O", 0.7694, 0.6365, 0.0964], ["Mg", 0.0349, 0.5696, 0.6675], ["O", 0.6404, 0.8532, 0.1268], ["O", 0.1662, 0.5889, 0.0516], ["Mg", 0.8589, 0.1715, 0.2309], ["O", 0.1532, 0.3771, 0.9105], ["O", 0.5997, 0.6567, 0.2904], ["O", 0.2559, 0.9496, 0.3795], ["O", 0.9228, 0.1829, 0.5972], ["O", 0.4309, 0.5424, 0.4213], ["O", 0.6374, 0.7616, 0.8389], ["Mg", 0.0513, 0.8351, 0.5765], ["O", 0.1267, 0.4441, 0.2281], ["O", 0.9882, 0.0303, 0.955], ["O", 0.717, 0.0995, 0.2165], ["Ba", 0.0025, 0.8291, 0.8284], ["Mg", 0.6598, 0.1041, 0.7135], ["O", 0.5712, 0.9673, 0.3881], ["Ba", 0.3509, 0.5369, 0.6362], ["Mg", 0.877, 0.0239, 0.6176], ["Mg", 0.1444, 0.8501, 0.3127], ["Mg", 0.6747, 0.7448, 0.0019], ["Mg", 0.9983, 0.4066, 0.8423], ["Mg", 0.6809, 0.1637, 0.0609], ["Mg", 0.1715, 0.5486, 0.8995], ["O", 0.5141, 0.4297, 0.7478], ["Mg", 0.5331, 0.6824, 0.4401], ["Mg", 0.5794, 0.7739, 0.6859], ["Mg", 0.1164, 0.3699, 0.5776], ["O", 0.0277, 0.9771, 0.6668], ["Mg", 0.083, 0.4023, 0.074], ["Mg", 0.5323, 0.2977, 0.6488], ["Mg", 0.6543, 0.9071, 0.5198], ["O", 0.9542, 0.5634, 0.3531], ["Mg", 0.5041, 0.7473, 0.1682], ["O", 0.405, 0.7836, 0.4418], ["O", 0.6504, 0.2977, 0.9451], ["O", 0.0989, 0.8844, 0.149], ["Mg", 0.3324, 0.6669, 0.3508], ["O", 0.9969, 0.4009, 0.6768], ["Ba", 0.8285, 0.6883, 0.4813], ["O", 0.4243, 0.8965, 0.1859], ["O", 0.8032, 0.8397, 0.2921], ["Mg", 0.355, 0.1792, 0.6295], ["Ba", 0.1597, 0.1265, 0.2765], ["Mg", 0.7205, 0.9066, 0.8315], ["Mg", 0.0847, 0.6369, 0.4236], ["Mg", 0.1286, 0.989, 0.0203], ["Mg", 0.2575, 0.5138, 0.1661], ["Mg", 0.3045, 0.8827, 0.5312], ["O", 0.8033, 0.0264, 0.7549], ["O", 0.0326, 0.5831, 0.8294], ["Mg", 0.8184, 0.3257, 0.9436], ["Mg", 0.2516, 0.2537, 0.0278], ["Ba", 0.8373, 0.6084, 0.8843], ["O", 0.9569, 0.0749, 0.3288], ["O", 0.2626, 0.0676, 0.0539], ["Mg", 0.2305, 0.2815, 0.8019], ["O", 0.8443, 0.1935, 0.0576], ["O", 0.2124, 0.8972, 0.8707], ["O", 0.8844, 0.3081, 0.3187], ["O", 0.808, 0.9355, 0.5065], ["O", 0.0963, 0.2916, 0.4349], ["O", 0.6901, 0.036, 0.9458], ["O", 0.9343, 0.4229, 0.0073], ["O", 0.3501, 0.2263, 0.9024], ["O", 0.4524, 0.9597, 0.9], ["O", 0.8257, 0.8244, 0.9373], ["Mg", 0.5625, 0.9739, 0.0249], ["Mg", 0.4602, 0.2778, 0.1596], ["O", 0.6095, 0.9449, 0.6743], ["Mg", 0.7211, 0.7257, 0.2191], ["Mg", 0.9581, 0.206, 0.4418], ["Mg", 0.9947, 0.1956, 0.9955], ["O", 0.297, 0.6198, 0.8372], ["O", 0.1835, 0.6853, 0.3088], ["Mg", 0.4171, 0.9247, 0.347], ["Mg", 0.9048, 0.9282, 0.3834], ["O", 0.9268, 0.2325, 0.8438], ["O", 0.508, 0.7006, 0.0123], ["O", 0.0264, 0.8145, 0.4179], ["O", 0.4287, 0.7945, 0.7254], ["O", 0.5666, 0.3756, 0.2342], ["Mg", 0.8545, 0.3073, 0.6867], ["O", 0.5162, 0.1367, 0.0688], ["Mg", 0.0199, 0.1399, 0.7373], ["Mg", 0.4613, 0.9783, 0.7283], ["Ba", 0.7633, 0.4387, 0.1931], ["Mg", 0.5018, 0.5217, 0.2757], ["O", 0.1993, 0.8199, 0.6338], ["O", 0.328, 0.0157, 0.6367], ["Mg", 0.8407, 0.0895, 0.8965], ["O", 0.338, 0.3767, 0.108], ["Mg", 0.3924, 0.058, 0.1478], ["O", 0.9601, 0.7161, 0.6371], ["Mg", 0.1871, 0.9826, 0.708], ["Ba", 0.3094, 0.3473, 0.3924], ["Mg", 0.0169, 0.4069, 0.3341], ["Ba", 0.2761, 0.7777, 0.0651], ["O", 0.1423, 0.5393, 0.5483], ["O", 0.803, 0.4217, 0.8043], ["O", 0.1075, 0.2348, 0.0944], ["O", 0.3923, 0.1728, 0.2669], ["O", 0.5028, 0.1527, 0.739], ["Ba", 0.5891, 0.1912, 0.3837], ["Mg", 0.2784, 0.7731, 0.7692], ["O", 0.2592, 0.3203, 0.6476], ["Mg", 0.5044, 0.19, 0.9019], ["Mg", 0.484, 0.7902, 0.8789], ["Mg", 0.6703, 0.9489, 0.2667]]}, "run_times": ["r²SCAN and HSE06 on the channel's crystal in our DFT code (8 atoms): 44 s on 16 vCPUs (Intel Xeon).", "melt, quench and vibrations of the glass with PET-MAD, 6 runs (120 atoms): 1,067 to 2,972 s each on 4 vCPUs (AMD EPYC, Intel Xeon).", "r²SCAN relaxation of the glass in our DFT code, 6 runs (120 atoms): 136 to 436 s each on 16 vCPUs (AMD EPYC, Intel Xeon).", "levels of the glass in our DFT code, once with HSE06 and twice with dielectric-dependent PBE0, 6 runs (120 atoms): 425 to 1,077 s each on 16 vCPUs (AMD EPYC, Intel Xeon).", "melt and quench of the insulator on the channel with PET-MAD, 10 runs (254 atoms): 1,263 to 3,020 s each on 16 vCPUs (AMD EPYC).", "r²SCAN relaxation of the stack in our DFT code, 10 runs (254 atoms): 284 to 1,009 s each on 16 vCPUs (AMD EPYC, Intel Xeon)."]}